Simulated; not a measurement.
{"formula": "ZrSnSe4", "space_group": "Imm2", "property": "Bader charges", "method": {"name": "r²SCAN+rVV10, with Bader's analysis of the density", "program": "our DFT code", "known_error": "In our tests on over 100 crystals, our DFT code's and VASP's mean charges of an element differed by 0.01 e in the median, and by about 0.3 e at most, in perchlorates, where our DFT code's match a calculation with all the electrons."}, "notes": ["Sites are numbered by element in the order of the structure's list, and are given only where an element's atoms differ by 0.05 e or more.", "A Bader charge is not an oxidation state: in a salt it's usually smaller, and in an alloy it also counts how the atoms share the space.", "Our own script averages the atoms' charges, and gives any maximum of the density on a bond between two like atoms of a non-metal or metalloid to those atoms.", "The values leave out spin–orbit coupling."], "caution": "The crystal's structure or ground state is in some doubt; see the notes after the results.", "structure": {"cell": {"a": 3.801, "b": 5.611, "c": 14.906}, "sites": [["Zr", "2a", 0, 0, 0], ["Sn", "2a", 0, 0, 0.317], ["Se", "2b", 0, 0.5, 0.3698], ["Se", "2b", 0, 0.5, 0.946], ["Se", "4d", 0, 0.2901, 0.6108]], "relaxed_in": "r²SCAN+rVV10", "starting_structure": "a calculated one, made by putting other elements into a structure from the Materials Project or the Crystallography Open Database and relaxing it with the learned potential PET-OMat"}, "values": {"mean_charges_e": {"Zr": 1.97, "Sn": 0.91, "Se": -0.72}, "charges_of_unlike_sites_e": {"Se1": -1.0, "Se2": -0.9, "Se3": -0.49}, "mean_basin_volumes_Å3": {"Zr": 13.4, "Sn": 26.4, "Se": 29.8}}, "ground_state": {"method": "r²SCAN+rVV10", "program": "our DFT code", "energy_above_hull_meV_per_atom": 58, "magnetic_order": "none"}, "notes_on_the_results": {"notes": ["The remaining notes are on the crystal's structure and ground state.", "In r²SCAN+rVV10, a gap as narrow as this crystal's is often half the real one, or less."]}, "run_times": {"this_property": ["Our DFT code, r²SCAN+rVV10 single point with Bader charges (6 atoms, 240 k-points): 23 s on 4 vCPUs (AMD EPYC)."]}}